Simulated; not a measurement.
{"formula": "HfZrCu2Ga2", "space_group": "P-6m2", "property": "plasma frequency and Fermi velocity", "method": {"name": "r²SCAN", "program": "The DFT code and BoltzTraP2 26.3.1", "known_error": "In our tests on 28 metals, its plasma frequencies missed the measured ones by 13% in the median and were mostly too high, most of all in the magnets Fe and FeSn, at 1.7 and 2.6 times the measured."}, "notes": ["BoltzTraP2 interpolated the bands from 416 irreducible k-points. The sums over the Fermi surface are at 300 K, without spin–orbit coupling. The plasma frequency is Drude's, unscreened. All electrons are taken to have one mean free path λ, which isn't calculated. Correlations that make electrons heavier are left out."], "caution": "The crystal's structure or ground state is in some doubt; see the notes after the results.", "structure": {"cell": {"a": 4.162, "c": 6.504}, "sites": [["Hf", "1a", 0, 0, 0], ["Zr", "1b", 0, 0, 0.5], ["Cu", "2h", "1/3", "2/3", 0.2887], ["Ga", "2i", "2/3", "1/3", 0.2261]], "relaxed_in": "r²SCAN", "starting_structure": "a calculated one from the Open Quantum Materials Database"}, "values": {"plasma_frequency_eV": 2.71, "rms_fermi_velocity_1e5_m_per_s": 4.63, "resistivity_times_mean_free_path_1e-16_ohm_m2": 33.4, "lowest_plasma_frequency_eV": 2.03, "highest_plasma_frequency_eV": 3.0, "resistivity_times_mean_free_path_along_best_axis_1e-16_ohm_m2": 28.4, "resistivity_times_mean_free_path_along_worst_axis_1e-16_ohm_m2": 51.4}, "ground_state": {"method": "r²SCAN", "program": "dft", "energy_above_hull_meV_per_atom": 19, "magnetic_order": "none"}, "notes_on_the_results": {"notes": ["The plasma frequency is 3.00 eV in the ab plane and 2.03 along c, with a root mean square of 2.71. On their own k-mesh, these sums have 0.21 states per eV and atom at the Fermi level.", "The resistivity times λ is 28.4 × 10⁻¹⁶ Ω m² in the ab plane and 51.4 along c, with a harmonic mean of 33.4.", "The remaining notes are on the crystal's structure and ground state.", "The crystal lies 19 meV per atom above another structure of this formula, one from OQMD in space group P-6m2 too but with its atoms arranged differently."]}, "run_times": {"this_property": ["r²SCAN single point with band energies, 4 runs (6 atoms, 600 k-points): from 25 s (bands at 64 k-points) to 48 s (bands at 320 k-points) on 4 vCPUs (Intel Xeon), summing to 2.6 min.", "r²SCAN single point with band energies (6 atoms, 600 k-points, bands at 416 k-points): 11 s on 16 vCPUs (AMD EPYC).", "BoltzTraP2, band interpolation and Boltzmann transport, 3 runs (6 atoms): from 5 s (3 bands, 64 irreducible k-points) to 7 s (5 bands, 416 irreducible k-points) on 4 vCPUs (AMD EPYC), summing to 18 s.", "Together these used 15 vCPU-minutes."]}}